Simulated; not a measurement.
{"material": "amorphous Zr₃₈Nb₃₃Hf₂₉ oxide", "nominal_atomic_percent": {"Hf": 9.16, "Nb": 10.43, "O": 68.4, "Zr": 12.01}, "how_its_cells_were_made": "The learned potential PET-MAD-S 1.6 cooled 6 melts of about 99 atoms (starting temperature 4200 to 4500 K) at 93 to 99 K/ps, with its pressure corrected to DFT's, to 45% of their starting temperature, and then to 300 K in a few ps. VASP, in r²SCAN+rVV10 without spin, then relaxed each glass's atoms and volume at 0 K. Springs kept the hot anions from pairing. So fast a quench leaves more disorder than a real glass has, and the composition may really crystallise or unmix.", "cell": "Number 6 of 6. One cell's values scatter about the glass's.", "atoms_in_the_cell": {"Hf": 9, "Nb": 10, "O": 67, "Zr": 12}, "structure": {"method": "A learned potential's quench, last relaxed in r²SCAN+rVV10 by our DFT code.", "cubic_cell_side_angstrom": 10.863, "positions_angstrom": {"Hf": [[8.09, 8.62, 7.11], [9.85, 10.78, 8.79], [3.35, 9.0, 3.19], [10.75, 7.45, 9.41], [7.2, 3.09, 0.77], [0.7, 10.17, 0.67], [1.9, 1.56, 9.17], [4.99, 8.27, 0.53], [6.92, 0.93, 6.74]], "Nb": [[5.1, 3.23, 8.24], [2.08, 6.9, 6.84], [9.48, 5.4, 0.64], [0.12, 9.48, 5.19], [6.68, 3.45, 4.58], [3.31, 3.22, 0.65], [7.91, 10.51, 1.49], [10.48, 2.43, 0.88], [9.54, 5.38, 6.5], [6.38, 10.73, 9.75]], "O": [[9.21, 8.73, 8.76], [6.86, 0.43, 3.08], [2.34, 0.1, 10.43], [10.1, 9.92, 6.77], [1.93, 9.96, 4.74], [10.86, 0.66, 4.72], [0.05, 6.17, 7.58], [5.01, 4.72, 4.99], [4.43, 8.8, 4.84], [4.93, 9.71, 2.14], [9.1, 7.29, 5.98], [8.68, 1.65, 1.37], [1.91, 3.23, 3.76], [3.76, 0.21, 3.73], [3.88, 6.6, 6.64], [9.2, 3.53, 10.71], [4.81, 9.63, 9.75], [10.43, 3.72, 5.93], [5.4, 0.11, 5.76], [9.86, 5.65, 4.4], [8.45, 4.87, 7.82], [1.0, 7.79, 5.6], [10.63, 4.06, 1.96], [6.35, 3.64, 9.78], [5.61, 5.01, 7.87], [0.47, 8.16, 0.44], [6.78, 7.59, 4.81], [1.97, 5.2, 5.53], [7.63, 8.92, 2.78], [7.51, 5.1, 0.6], [3.73, 2.64, 9.74], [10.04, 8.78, 3.83], [1.83, 9.94, 2.25], [5.11, 3.09, 1.3], [5.88, 2.74, 6.56], [5.02, 2.49, 4.04], [6.94, 10.07, 8.04], [6.83, 9.32, 0.33], [7.46, 5.03, 5.38], [7.25, 3.51, 2.84], [2.98, 5.0, 0.8], [10.76, 0.95, 10.3], [3.38, 3.41, 7.39], [5.89, 1.38, 8.6], [3.03, 1.75, 1.86], [9.64, 10.02, 1.37], [9.17, 6.52, 2.05], [3.09, 0.36, 7.98], [8.27, 0.1, 10.12], [7.98, 2.12, 5.31], [0.66, 9.53, 9.25], [0.39, 5.8, 10.72], [6.85, 7.18, 7.68], [8.75, 1.2, 7.63], [5.68, 6.77, 10.36], [8.96, 6.45, 9.93], [1.9, 7.27, 8.73], [3.05, 8.24, 10.77], [2.8, 8.88, 7.06], [3.83, 7.4, 2.06], [1.4, 6.51, 2.84], [0.41, 1.19, 2.04], [7.73, 10.03, 5.63], [0.42, 1.37, 7.78], [6.27, 1.01, 0.58], [1.41, 2.86, 10.81], [2.62, 1.57, 5.52]], "Zr": [[1.85, 1.06, 3.57], [5.02, 1.2, 2.43], [10.05, 1.81, 6.17], [0.75, 4.95, 3.82], [6.99, 5.67, 9.41], [5.8, 6.26, 6.11], [3.33, 3.51, 5.34], [3.48, 10.59, 6.02], [2.77, 9.35, 9.05], [8.65, 7.31, 3.84], [6.29, 9.59, 4.26], [2.0, 6.78, 0.97]]}}, "density": {"method": "The volume that VASP's r²SCAN+rVV10 gave after the learned potential's quench.", "known_error": "It was 4% from the measured density (root mean square) in 45 oxide glasses and dense films.", "g_per_cm3": 6.09}, "thermal_conductivity": {"method": "Calculated by the harmonic theory of Allen and Feldman, in r²SCAN+rVV10 without spin, by our plane-wave PAW DFT code. That relaxed the cell's atoms again at its volume, to 0.003 eV/Å, and found its force constants by perturbation theory, at 500 eV and Γ. They were interpolated to 4×4×4 wavevectors, with the long-ranged forces of the Born charges. A mode's diffusivity sums its couplings to the others by the heat flux, and we gave that sum's delta function a Gaussian's standard deviation of 1.2 meV, which is four spacings of the lower half of the modes. The modes have Bose–Einstein statistics, and the structure is frozen at every temperature. Anharmonicity, the long free paths of sound waves, any electrons' heat and a film's interfaces are left out.", "known_error": "It usually reads low, and it failed its check on films. For about 55 bulk oxide glasses at room temperature, it gave a median 0.8 of the measured value, and 0.65 to 1.1 for eight in ten. About a quarter of those were measured as diffusivities, which we multiplied by our own heat capacities. For 19 oxide and nitride films the median was 0.8 too, but that range was 0.5 to 1.6, and it predicted the changes between one laboratory's films no better than assuming none. In–Zn and In–Ga–Zn oxides read 0.45 to 0.75, and no oxide of Hf or Zr could be checked. Other temperatures are nearly unchecked, and the cold values can be much lower still, as Si₃N₄'s was at 100 K.", "at_300_k_w_per_m_k": 0.89, "along_x_y_and_z_at_300_k_w_per_m_k": [0.904, 0.86, 0.905], "by_temperature_w_per_m_k": {"100 K": 0.415, "150 K": 0.593, "200 K": 0.725, "250 K": 0.821, "300 K": 0.89, "400 K": 0.978, "500 K": 1.03, "600 K": 1.06}}, "dielectric_response": {"method": "Perturbation theory in r²SCAN+rVV10 by our DFT code, on a shifted 2×2×2 mesh, with the ions' part from the harmonic modes at Γ. One soft mode can dominate that part in a cell.", "known_error": "These weren't themselves checked against measurements. In 356 oxide cells both constants were a median 2% above those of a method in VASP, whose static constant erred by about 25% against measured oxides. That one was 1.6 to 1.8 times too high for five of nine films with much La or Zr, and only 0.4 to 0.6 of the four highest measured constants, those of Nb₂O₅, SrTa₂O₆, LaLuO₃ and a bismuth borate.", "electronic_dielectric_constant": 4.59, "static_dielectric_constant": 20.4, "mean_born_charges_e": {"Hf": 5.08, "Nb": 6.01, "O": -2.54, "Zr": 5.36}}, "run_times": ["r²SCAN+rVV10 relaxation, perturbation theory with a field and Allen–Feldman sums in our DFT code (98 atoms): 682 s on 16 vCPUs (AMD EPYC)."]}